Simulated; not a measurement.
{"formula": "Y2MgSe4", "space_group": "Fd-3m", "property": "point defect", "of": {"defect": "interstitial Y"}, "method": {"name": "r²SCAN+rVV10 supercell at one k-point, searched from several starting structures in PBEsol, corrected for its size, and set against HSE06's band edges", "program": "VASP 6.6.1, with our DFT code for the band edges and the permittivity, and pydefect 0.10.1 for the correction", "known_error": "This sort of defect wasn't checked systematically, but donors' levels deeper than 0.1 eV were 0.4 eV from measured ones on average, and anion vacancies' 0.6 eV; formation energies were 0.5 eV off for Schottky and Frenkel pairs, nearly all in halides, and a like calculation of neutral oxygen vacancies was 0.8 eV off."}, "notes": ["Charges from +3 to +1 were calculated, in a supercell of 56 atoms whose images lie 11.6 Å apart. There, at one mean-value k-point, away from Γ, VASP relaxed eleven defect structures with PBEsol, and then, with r²SCAN+rVV10, the best at each charge that the defect held. A relaxation stops, often at its first step in the second functional, once it is predicted to gain under 4 meV more in the first or 8 meV in the second, and that gain is counted. One that runs out of steps may have up to 50 meV left. The size correction (after Kumagai and Oba) uses a static permittivity of 12.1.", "The remaining notes are on the crystal's structure and ground state.", "The gap in r²SCAN+rVV10 is typically 20 to 30% too narrow, by our tests."], "caution": "Some of these results are doubtful; see the notes after them.", "structure": {"origin_choice": 2, "cell": {"a": 11.588}, "sites": [["Y", "16c", 0, 0, 0], ["Mg", "8b", 0.375, 0.375, 0.375], ["Se", "32e", 0.2459, 0.2459, 0.2459]], "relaxed_in": "r²SCAN+rVV10", "starting_structure": "a calculated one from the Materials Project"}, "values": {"host_band_gap_eV": 2.17, "stable_charges": [3, 2, 1, 0], "further_charges_may_be_stable": true, "transition_levels": [{"charges": "+3/+2", "above_valence_band_eV": 1.6, "below_conduction_band_eV": 0.57}, {"charges": "+2/+1", "above_valence_band_eV": 2.07, "below_conduction_band_eV": 0.1}, {"charges": "+1/0", "above_valence_band_eV": 2.13, "below_conduction_band_eV": 0.04, "kind": "shallow donor"}], "formation_energy_with_fermi_level_at_valence_band_top_eV": {"+3": -4.21, "+2": -2.61, "+1": -0.55, "0": 1.59}, "formation_energy_with_fermi_level_in_mid_gap_eV": -0.96, "growth_for_these_energies": {"favours_the_defect": "most", "chemical_potentials_from_elements_at_0_K_eV": {"Y": -1.99}, "in_equilibrium_with": ["the phases into which the crystal would decompose, in its place", "solid Y₂Se₃ from the Materials Project", "solid Y₃Se₄ (structure by analogy)"]}, "opposite_growth": {"chemical_potentials_from_elements_at_0_K_eV": {"Y": -5.13}, "in_equilibrium_with": ["the phases into which the crystal would decompose, in its place", "solid Y₂Se₃ from the Materials Project", "solid Y₈Se₁₅ (structure by analogy)"], "adds_to_formation_energy_eV": 3.13}, "unpaired_electrons": {"+3": 0, "+2": 1, "+1": null}, "capture_of_a_carrier": {"charge_before": 2, "captures": "hole", "zero_phonon_line_eV": 1.6, "relaxation_energy_eV": 0.22, "mean_phonon_energy_meV": null, "huang_rhys_factor": null, "classical_barrier_to_nonradiative_capture_eV": null, "emission_peak_if_radiative_eV": 1.37, "emission_width_at_300_K_eV": 0.25}}, "ground_state": {"method": "r²SCAN+rVV10", "program": "our DFT code", "energy_above_hull_meV_per_atom": 7, "magnetic_order": "none"}, "notes_on_the_results": {"notes": ["Aligned by the mean electrostatic potential, HSE06's valence-band top lies 0.29 eV below r²SCAN+rVV10's, and its conduction-band bottom 0.11 eV above r²SCAN+rVV10's, whose gap is 1.77 eV with the supercell's settings. Unless it is said below, a deep level stays put while those edges move, so its depth changes by that edge's shift.", "The level (+1/0) is shallow: no supercell had that charge, and a hydrogen-like model with a calculated band mass of 0.39 free-electron masses binds it by roughly 0.036 eV.", "At a charge of +3, it has 6 Se at 2.75 to 3.04 Å and 1 Mg at 3.24 Å, and one Mg atom has moved 2.2 Å away from it. At a charge of +2, with one unpaired electron, it has 6 Se at 2.77 to 3.02 Å and 1 Mg at 3.17 Å, and one Mg atom has moved 2.2 Å away from it. At a charge of +1, it has 6 Se at 2.90 Å and 2 Mg at 2.96 Å.", "These energies put the crystal 7 meV per atom above its competing phases of other formulas, which is within the functional's error, so it is taken as level with them, which narrows the chemical potentials' range or fixes them. From its element at 0 K, whatever else that would form, it costs 1.99 eV less.", "At a charge of +2 the defect can capture a hole from the valence-band top, which frees 1.60 eV. The atoms then move, by 1.4 amu^½ Å in mass-weighted distance, and give 0.22 eV to phonons, so the emission peaks at 1.37 eV. Of that relaxation, 0.15 eV is the correction for the cell's size, mostly for the ions' polarisation beyond it. The motion and its forces are only those within the cell. They relax too little within the cell for the phonons' energy to be told from noise, but by a classical estimate the band is 0.25 eV wide at half its height at 300 K. As it came, that energy is 27 meV, for a Huang–Rhys factor of 8.3, which is only for information. The two states' parabolas cross 2.1 eV up, which is the classical barrier to capture without light. Any error in HSE06's gap passes into these energies. With so little relaxation the barrier can't be told from noise either. In our tests in GaN, this method's emission peaks were 0.15 to 0.9 eV too low.", "The spin isn't settled, since with two unpaired electrons the charge of +1 lies only about 0.09 eV higher than with none. No run was made at a charge of 0, so a deeper state there isn't ruled out. No run was made at a negative charge, since the search stops where PBEsol shows no level of the defect's own for more electrons, so such a state isn't ruled out.", "With the Fermi level less than 1.40 eV above the valence-band top its energy is below zero, so it would form until it had pushed the Fermi level back.", "The size correction reaches 1.6 eV, so the energy at a charge of +3 is less sure. Each charge's spin was chosen at a k-point that splits degenerate levels, and in PBEsol unless another came close there, so a higher one may be the true one. Only its likeliest places were calculated, so a lower one may have been missed. At a charge of +3 and +2 it has pushed one Mg so far that it may have taken that atom's site, and left that atom as the interstitial. The two may then cost less apart. Only the nearest neighbours are listed, so longer bonds may be left out. Where Y has a partly filled d shell, its levels are less sure, since r²SCAN misplaces such a shell."]}, "run_times": {"this_property": ["Our DFT code, r²SCAN single point, 2 runs (14 atoms): 11 s (3×3×3 k-mesh) and 12 s (5×5×5 k-mesh) on 4 vCPUs (AMD EPYC).", "Our DFT code, r²SCAN single point with band energies, 3 runs (14 atoms): from 8 s (3×3×3 k-mesh, bands at 2 k-points) to 14 s (3×3×3 k-mesh, bands at 22 k-points) on 4 vCPUs (AMD EPYC), summing to 35 s.", "Our DFT code, HSE06 single point (14 atoms, 3×3×3 k-mesh): 29 s on 16 vCPUs (AMD EPYC).", "Our DFT code, r²SCAN DFPT Γ-point phonons, permittivity and Born charges with their ground state (14 atoms, 4×4×4 k-mesh, further k-points of its own for the field's response): 64 s on 16 vCPUs (AMD EPYC).", "pydefect, finite-size charge corrections, 17 runs: 2 to 4 s each on 4 vCPUs (AMD EPYC), summing to 39 s.", "Its runs, timed or not, include those on the perfect crystal, and any on an element, but not those behind its hull of competing phases."]}}